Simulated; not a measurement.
{"formula": "NaVO2(IO3)2·H2O", "space_group": "P2_1", "property": "spin–orbit splittings at the band edges", "method": {"name": "r²SCAN with spin–orbit coupling", "program": "dft", "known_error": "In our tests on 11 semiconductors with no atom heavier than tellurium, r²SCAN's split-off energies were typically 5% under the measured ones (in Carrier and Wei, arXiv:cond-mat/0403409), while its gaps are usually too narrow, and its spin splittings have had only one test against measurement (Sakano et al., arXiv:1205.3005)."}, "notes": ["The bands, and so the gap, were made self-consistent with spin–orbit coupling, with no atom moved.", "Coordinates of k are in the reciprocal axes of the conventional cell.", "The remaining notes are on the crystal's structure and ground state.", "In a chromate or an alkali metal's vanadate, the gap in r²SCAN+rVV10 can be too wide, as four were by 15 to 23% in our tests."], "structure": {"cell": {"a": 8.95, "b": 5.05, "c": 9.108, "beta": 111.42}, "sites": [["Na", "2a", 0.0377, 0, 0.3204], ["V", "2a", 0.2731, 0.5226, 0.618], ["H", "2a", 0.1178, 0.7078, 0.0834], ["H", "2a", 0.0308, 0.5224, 0.1634], ["I", "2a", 0.324, 0.9335, 0.9385], ["I", "2a", 0.3729, 0.3537, 0.3113], ["O", "2a", 0.1176, 0.6554, 0.1868], ["O", "2a", 0.1187, 0.7072, 0.5336], ["O", "2a", 0.1227, 0.7998, 0.8806], ["O", "2a", 0.2174, 0.2992, 0.7181], ["O", "2a", 0.2487, 0.1507, 0.1522], ["O", "2a", 0.2558, 0.287, 0.4388], ["O", "2a", 0.3909, 0.7629, 0.7877], ["O", "2a", 0.4242, 0.6938, 0.0888], ["O", "2a", 0.479, 0.5921, 0.5813]], "relaxed_in": "r²SCAN+rVV10", "starting_structure": "a measured one from the Crystallography Open Database"}, "values": {"r²SCAN_gap_without_the_coupling_eV": 3.27, "r²SCAN_gap_with_the_coupling_eV": 3.26, "valence_top_at": "near k = (0.08, 0, 0.42)", "conduction_bottom_at": "zone-boundary point k = (0.5, 0.5, −0.5)", "valence_spin_splitting_meV": 4, "valence_spin_splitting_coefficient_α_eV_Å": "under 0.05", "conduction_spin_splitting_meV": 0, "conduction_spin_splitting_coefficient_α_eV_Å": "under 0.05"}, "ground_state": {"method": "r²SCAN+rVV10", "program": "dft", "energy_above_hull_meV_per_atom": 0, "magnetic_order": "none"}, "notes_on_the_results": {"notes": ["Without the coupling, neither edge is a threefold level that lies clear of the other bands, so no split-off energy is given.", "Spins at the valence edge: the band's two branches lie 3.9 meV apart. The edge lies 0.070 Å⁻¹ from the zone-boundary point k = (0, 0, 0.5), where time reversal makes them meet, and under 1 meV higher than the band there. Near that point they have no splitting that is linear in k, or one with a coefficient under 0.05 eV Å. The fit gives about 0.032, which is too small to be resolved here.", "Spins at the conduction edge: the band's two branches lie within 1 meV of each other. Near the zone-boundary point k = (0.5, 0.5, −0.5) they have no splitting that is linear in k, or one with a coefficient under 0.05 eV Å. The fit gives about 0.044, which is too small to be resolved here.", "The remaining notes are on the crystal's structure and ground state.", "Its volume ends 6% smaller than in the measured structure from which it began. The calculation leaves out thermal and zero-point expansion."]}, "run_times": {"this_property": ["r²SCAN single point (30 atoms, 32 k-points): 26 s on 4 vCPUs (AMD EPYC).", "r²SCAN single point (30 atoms, 96 k-points): 18 s on 16 vCPUs (AMD EPYC).", "r²SCAN single point with band energies, 2 runs (30 atoms, 32 k-points): 22 s (bands at 41 k-points) and 25 s (bands at 78 k-points) on 16 vCPUs (AMD EPYC).", "r²SCAN+SOC single point with band energies (30 atoms, 32 k-points, with a search for the band edges over many further k-points): 2.1 min on 16 vCPUs (AMD EPYC).", "Together these used 53 vCPU-minutes."]}}